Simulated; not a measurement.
{"formula": "C15H10MnO7", "space_group": "C2/c", "property": "orbital make-up of the electronic states", "method": {"name": "r²SCAN+rVV10, with Löwdin's projections of the states", "program": "our DFT code", "known_error": "In our tests on 61 crystals, our DFT code and VASP agreed within 0.05 eV on a centre and 1 point on a share nine times in ten, but another choice of orbitals often changes a share by 10 to 60% of itself, and typically moves a centre by 0.1 eV, or by 0.3 for an early metal's d and 0.7 for a metal's p."}, "notes": ["Our DFT code projects the states on free atoms' orbitals, made orthogonal by Löwdin's method, and our own script averages over energy, so counts and shares are approximate.", "A shell's centre is the mean energy of the middle 80% of its filled states, over all its element's atoms, and its marks are the means around their 10% and 90% points. Its count includes its share of the bonds, so a formally empty shell has one too.", "Energies are from the valence-band top, and states are counted down to −12 eV. A shell may have gaps between its marks, so its centre is a mean and needn't be a level. Weight in a distant band can pull a mark far out, and the centre too.", "The shares of the highest filled and the lowest empty state are means over any states that are degenerate with them. Those within 0.3 eV can differ, since a flatter band nearby can outweigh that state.", "The rest of the states lies in shells that aren't named, such as most elements' outer s, or in no orbital, as between the atoms. Most metals' empty p shells aren't projected on, so their neighbours' counts and shares take in part of that weight.", "The remaining notes are on the crystal's structure and ground state.", "Without a U, the gap in r²SCAN+rVV10 of a compound with moments on an open d shell can be several times too narrow.", "r²SCAN+rVV10 can choose the wrong magnetic order, or give one to a crystal that really has none."], "caution": "Some of these results are doubtful; see the notes after them.", "structure": {"cell": {"a": 26.829, "b": 7.208, "c": 6.717, "beta": 96.64}, "sites": [["Mn", "4c", 0.25, 0.25, 0], ["H", "8f", 0.0491, 0.0572, 0.7514], ["H", "8f", 0.1054, 0.2835, 0.2119], ["H", "8f", 0.1387, 0.1335, 0.7361], ["H", "8f", 0.2048, 0.1032, 0.5702], ["H", "8f", 0.2351, 0.0913, 0.3893], ["C", "4e", 0, 0.3453, 0.25], ["C", "8f", 0.0272, 0.345, 0.7439], ["C", "8f", 0.0436, 0.47, 0.2364], ["C", "8f", 0.0611, 0.2002, 0.7432], ["C", "8f", 0.093, 0.426, 0.2209], ["C", "8f", 0.1113, 0.2441, 0.7319], ["C", "8f", 0.1273, 0.4279, 0.7169], ["C", "8f", 0.1806, 0.4686, 0.6944], ["O", "4e", 0, 0.1766, 0.25], ["O", "8f", 0.1928, 0.3683, 0.1559], ["O", "8f", 0.2119, 0.0194, 0.4634], ["O", "8f", 0.2122, 0.3336, 0.7139]], "relaxed_in": "r²SCAN+rVV10", "starting_structure": "a measured one from the Crystallography Open Database"}, "values": {"filled_shells": {"Mn 3d": {"electrons_per_atom": 5.2, "centre_eV": -1.63, "lower_mark_eV": -4.8, "upper_mark_eV": -0.1}, "H 1s": {"electrons_per_atom": 0.5, "centre_eV": -7.1, "lower_mark_eV": -10.1, "upper_mark_eV": -4.0}, "C 2p": {"electrons_per_atom": 2.5, "centre_eV": -5.61, "lower_mark_eV": -9.6, "upper_mark_eV": -2.0}, "O 2p": {"electrons_per_atom": 4.8, "centre_eV": -4.98, "lower_mark_eV": -8.8, "upper_mark_eV": -2.1}}, "shares_within_0.3_eV_of_the_valence_band_top_percent": {"Mn 3d": 66, "O 2p": 24, "C 2p": 6, "the rest": 4}, "shares_within_0.3_eV_of_the_conduction_band_bottom_percent": {"C 2p": 77, "O 2p": 20, "the rest": 2}, "shares_of_the_highest_filled_state_percent": {"Mn 3d": 63, "O 2p": 26, "C 2p": 6, "the rest": 5}, "shares_of_the_lowest_empty_state_percent": {"C 2p": 75, "O 2p": 22, "the rest": 3}}, "ground_state": {"method": "r²SCAN+rVV10", "program": "our DFT code", "energy_above_hull_meV_per_atom": 168, "magnetic_order": "antiferromagnetic"}, "notes_on_the_results": {"notes": ["What a shell has below the lowest energy that is counted, as in the 2s bands of N, O and F, is left out, so its count can be short. That limit may run through a band here, so the marks and centres of H 1s may depend on it."]}, "run_times": {"this_property": ["Our DFT code, r²SCAN+rVV10 single point with density of states (66 atoms, 4×4×4 k-mesh, 576-point k-mesh for the density of states, spin-polarised): 10 min on 16 vCPUs (AMD EPYC)."]}}